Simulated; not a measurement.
{"material": "amorphous Hf₆₃Y₂₇Si₁₀ oxide", "nominal_atomic_percent": {"Hf": 21.99, "O": 65.1, "Si": 3.49, "Y": 9.42}, "how_its_cells_were_made": "The learned potential PET-MAD-S 1.6 cooled 6 melts of about 100 atoms (starting temperature 4200 to 4500 K) at 93 to 98 K/ps, with its pressure corrected to DFT's, to 45% of their starting temperature, and then to 300 K in a few ps. VASP, in r²SCAN+rVV10 without spin, then relaxed each glass's atoms and volume at 0 K. Springs kept the hot anions from pairing. So fast a quench leaves more disorder than a real glass has, and the composition may really crystallise or unmix.", "cell": "Number 6 of 6. One cell's values scatter about the glass's.", "atoms_in_the_cell": {"Hf": 22, "O": 64, "Si": 4, "Y": 8}, "structure": {"method": "A learned potential's quench, last relaxed in r²SCAN+rVV10 by our DFT code.", "cubic_cell_side_angstrom": 10.663, "positions_angstrom": {"Hf": [[7.53, 3.21, 3.59], [8.23, 0.89, 9.47], [8.69, 3.44, 6.57], [3.87, 6.44, 2.32], [4.3, 7.97, 5.9], [1.42, 10.51, 9.12], [1.09, 8.14, 7.01], [2.1, 9.51, 3.5], [5.84, 5.0, 5.64], [9.86, 9.71, 4.51], [2.83, 7.31, 9.43], [0.16, 2.07, 3.75], [5.88, 2.66, 7.76], [7.74, 8.62, 6.89], [10.14, 0.1, 1.27], [7.03, 7.69, 3.39], [5.87, 5.94, 8.81], [2.5, 4.4, 0.19], [3.23, 0.3, 1.06], [9.24, 6.31, 5.35], [8.05, 8.35, 10.29], [6.83, 10.55, 1.86]], "O": [[9.09, 7.88, 3.93], [8.22, 1.07, 0.83], [1.21, 8.56, 9.22], [0.79, 0.35, 4.7], [6.8, 2.6, 5.82], [8.05, 8.75, 1.74], [2.58, 6.56, 0.67], [4.9, 0.96, 7.22], [9.49, 5.29, 7.04], [9.67, 7.11, 0.0], [6.91, 4.66, 7.37], [7.27, 7.12, 5.44], [0.2, 5.78, 4.18], [9.44, 0.48, 3.15], [0.2, 2.1, 1.54], [6.92, 4.0, 1.65], [8.04, 2.33, 8.09], [4.15, 4.64, 1.44], [10.42, 1.35, 9.23], [8.25, 6.12, 2.36], [4.82, 7.6, 9.46], [5.9, 6.64, 1.93], [3.16, 2.51, 0.55], [0.71, 4.7, 1.23], [0.24, 9.21, 2.45], [6.89, 1.41, 3.28], [3.12, 8.25, 7.51], [4.99, 6.36, 6.97], [0.83, 8.51, 5.0], [10.66, 3.06, 7.15], [3.41, 9.17, 1.97], [9.33, 3.83, 10.55], [3.35, 10.37, 9.7], [2.31, 0.83, 2.77], [3.37, 5.31, 9.17], [9.42, 9.85, 10.23], [9.66, 7.89, 6.7], [9.39, 3.62, 2.68], [7.96, 4.77, 4.95], [4.93, 6.89, 4.24], [1.75, 2.83, 4.73], [4.23, 1.48, 4.66], [6.46, 9.61, 0.02], [3.38, 9.57, 5.06], [1.22, 6.34, 8.22], [1.12, 3.85, 9.3], [8.25, 10.12, 5.63], [1.11, 10.14, 7.16], [2.83, 5.09, 3.6], [4.4, 3.82, 6.62], [1.27, 0.02, 0.45], [7.49, 7.33, 8.5], [5.12, 0.89, 1.44], [7.17, 6.0, 10.5], [2.11, 7.34, 3.21], [6.24, 9.48, 3.53], [5.59, 4.03, 3.89], [5.76, 9.13, 6.6], [2.28, 6.42, 5.8], [7.65, 9.94, 8.41], [2.07, 1.8, 8.11], [6.19, 1.41, 9.5], [9.26, 2.5, 4.89], [5.5, 3.97, 9.32]], "Si": [[10.14, 3.57, 1.23], [1.78, 6.14, 4.28], [0.64, 2.51, 8.49], [7.08, 5.58, 1.38]], "Y": [[6.02, 0.5, 5.19], [2.62, 1.0, 6.01], [5.27, 9.98, 8.78], [2.43, 4.63, 7.28], [3.58, 2.94, 3.38], [9.97, 5.52, 9.23], [5.46, 2.83, 0.45], [10.32, 7.07, 2.07]]}}, "density": {"method": "The volume that VASP's r²SCAN+rVV10 gave after the learned potential's quench.", "known_error": "It was 4% from the measured density (root mean square) in 45 oxide glasses and dense films.", "g_per_cm3": 7.91}, "thermal_conductivity": {"method": "Calculated by the harmonic theory of Allen and Feldman, in r²SCAN+rVV10 without spin, by our plane-wave PAW DFT code. That relaxed the cell's atoms again at its volume, to 0.003 eV/Å, and found its force constants by perturbation theory, at 500 eV and Γ. They were interpolated to 4×4×4 wavevectors, with the long-ranged forces of the Born charges. A mode's diffusivity sums its couplings to the others by the heat flux, and we gave that sum's delta function a Gaussian's standard deviation of 1.2 meV, which is four spacings of the lower half of the modes. The modes have Bose–Einstein statistics, and the structure is frozen at every temperature. Anharmonicity, the long free paths of sound waves, any electrons' heat and a film's interfaces are left out.", "known_error": "It usually reads low, and it failed its check on films. For about 55 bulk oxide glasses at room temperature, it gave a median 0.8 of the measured value, and 0.65 to 1.1 for eight in ten. About a quarter of those were measured as diffusivities, which we multiplied by our own heat capacities. For 19 oxide and nitride films the median was 0.8 too, but that range was 0.5 to 1.6, and it predicted the changes between one laboratory's films no better than assuming none. In–Zn and In–Ga–Zn oxides read 0.45 to 0.75, and no oxide of Hf or Zr could be checked. Other temperatures are nearly unchecked, and the cold values can be much lower still, as Si₃N₄'s was at 100 K.", "at_300_k_w_per_m_k": 0.812, "along_x_y_and_z_at_300_k_w_per_m_k": [0.768, 0.794, 0.874], "by_temperature_w_per_m_k": {"100 K": 0.414, "150 K": 0.564, "200 K": 0.676, "250 K": 0.755, "300 K": 0.812, "400 K": 0.882, "500 K": 0.921, "600 K": 0.944}}, "dielectric_response": {"method": "Perturbation theory in r²SCAN+rVV10 by our DFT code, on a shifted 2×2×2 mesh, with the ions' part from the harmonic modes at Γ. One soft mode can dominate that part in a cell.", "known_error": "These weren't themselves checked against measurements. In 356 oxide cells both constants were a median 2% above those of a method in VASP, whose static constant erred by about 25% against measured oxides. That one was 1.6 to 1.8 times too high for five of nine films with much La or Zr, and only 0.4 to 0.6 of the four highest measured constants, those of Nb₂O₅, SrTa₂O₆, LaLuO₃ and a bismuth borate.", "electronic_dielectric_constant": 4.11, "static_dielectric_constant": 19.0, "mean_born_charges_e": {"Hf": 4.86, "O": -2.38, "Si": 3.43, "Y": 3.93}}, "run_times": ["r²SCAN+rVV10 relaxation, perturbation theory with a field and Allen–Feldman sums in our DFT code (98 atoms): 732 s on 16 vCPUs (AMD EPYC)."]}